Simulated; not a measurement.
{"formula": "PbCu2GeS4", "space_group": "I-42m", "property": "electric field gradients and quadrupole couplings", "method": {"name": "r²SCAN", "program": "dft", "known_error": "In our tests on 74 crystals, 83 quadrupole couplings of various elements lay typically 10% from the measured ones, and within 25% four times in five, though small ones can be far off."}, "notes": ["The gradients are for atoms at rest. Vzz is the tensor's principal value of largest size. A coupling is the size of eQVzz/h, for the isotope's tabulated quadrupole moment Q (Stone, IAEA, INDC(NDS)-0833, 2021).", "Spin–orbit coupling is left out, which can move the gradients at and beside Pb. In our tests it moved some heavy elements' by next to nothing, and Bi's in Bi₂Se₃ by over half.", "We haven't compared a gradient at Pb with measurement, so the known error doesn't cover it.", "The remaining notes are on the crystal's structure and ground state.", "r²SCAN puts Cu's and Ag's filled d levels too high, so such a compound's gap is typically 0.6 to 1.1 eV too narrow, and can close.", "With spin–orbit coupling a gap in r²SCAN is usually too narrow, so it needn't be nearer the real one than the gap without."], "structure": {"cell": {"a": 6.025, "c": 9.245}, "sites": [["Pb", "2a", 0, 0, 0], ["Cu", "4d", 0, 0.5, 0.25], ["Ge", "2b", 0, 0, 0.5], ["S", "8i", 0.2054, 0.2054, 0.3503]], "relaxed_in": "r²SCAN", "starting_structure": "a calculated one from the Alexandria database"}, "values": {"sites": {"Pb": {"Vzz_1e21_V_per_m2": 24.7, "asymmetry": 0.0}, "Cu": {"Vzz_1e21_V_per_m2": 3.41, "asymmetry": 0.0, "Vzz_axis": "along c", "isotope": "63Cu", "quadrupole_coupling_size_MHz": 18.1, "highest_NQR_line_MHz": 9.07}, "Ge": {"Vzz_1e21_V_per_m2": -1.29, "asymmetry": 0.0, "isotope": "73Ge", "quadrupole_coupling_size_MHz": 6.1, "highest_NQR_line_MHz": 1.02}, "S": {"Vzz_1e21_V_per_m2": 11.7, "asymmetry": 0.37, "isotope": "33S", "quadrupole_coupling_size_MHz": 19.7, "highest_NQR_line_MHz": 10.0}}}, "ground_state": {"method": "r²SCAN", "program": "dft", "energy_above_hull_meV_per_atom": 66, "magnetic_order": "none"}, "notes_on_the_results": {"notes": ["By Löwdin's projections, Cu's d orbitals hold 9.81 electrons, and dxy + dx²−y² − (dxz + dyz)/2 − dz² is −0.04, with z along the axis of Vzz. These counts move charge from anions to cations, so they compare only between sites with like neighbours, and to about 0.03 electron. A positive imbalance makes Vzz more positive, but uneven p orbitals, which aren't counted, often outweigh it."]}, "run_times": {"this_property": ["r²SCAN single point with electric field gradients (8 atoms, 6×6×6 k-mesh): 7 s on 4 vCPUs (AMD EPYC).", "r²SCAN single point (8 atoms, 6×6×6 k-mesh): 11 s on 4 vCPUs (AMD EPYC).", "Together these used 72 vCPU-seconds."]}}